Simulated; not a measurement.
{"formula": "Al2Si4O10(O2)", "space_group": "P-1", "property": "spin–orbit splittings at the band edges", "method": {"name": "r²SCAN with spin–orbit coupling", "program": "dft", "known_error": "In our tests on 11 semiconductors with no atom heavier than tellurium, r²SCAN's split-off energies were typically 5% under the measured ones (in Carrier and Wei, arXiv:cond-mat/0403409), while its gaps are usually too narrow, and its spin splittings have had only one test against measurement (Sakano et al., arXiv:1205.3005)."}, "notes": ["The bands, and so the gap, were made self-consistent with spin–orbit coupling, with no atom moved.", "The crystal has an inversion, which with time reversal keeps every level twofold, so no band's spins are split.", "Coordinates of k are in the reciprocal axes of the conventional cell.", "The remaining notes are on the crystal's structure and ground state.", "The gap in r²SCAN+rVV10 is typically 20 to 30% too narrow, by our tests."], "values": {"r²SCAN_gap_without_the_coupling_eV": 3.89, "r²SCAN_gap_with_the_coupling_eV": 3.89, "valence_top_at": "near k = (0.33, 0.67, 0.04)", "conduction_bottom_at": "zone-boundary point k = (0, 0, 0.5)", "valence_spin_splitting_meV": 0, "valence_spin_splitting_coefficient_α_eV_Å": 0, "conduction_spin_splitting_meV": 0, "conduction_spin_splitting_coefficient_α_eV_Å": 0}, "structure": {"cell": {"a": 5.214, "b": 5.222, "c": 9.274, "alpha": 85.96, "beta": 79.53, "gamma": 60.08}, "sites": [["Al", "2i", 0.1857, 0.1854, -0.0002], ["Si", "2i", 0.2394, 0.5065, 0.7033], ["Si", "2i", 0.4151, 0.1499, 0.2978], ["O", "2i", 0.0569, 0.9217, 0.072], ["O", "2i", 0.0624, 0.2839, 0.3643], ["O", "2i", 0.1394, 0.4959, 0.8802], ["O", "2i", 0.3937, 0.174, 0.6367], ["O", "2i", 0.4724, 0.6288, 0.6655], ["O", "2i", 0.4591, 0.1028, 0.1205]], "relaxed_in": "r²SCAN+rVV10", "starting_structure": "a calculated one from the Alexandria database"}, "ground_state": {"method": "r²SCAN+rVV10", "program": "dft", "energy_above_hull_meV_per_atom": 82, "magnetic_order": "none"}, "notes_on_the_results": {"notes": ["Without the coupling, neither edge is a threefold level that lies clear of the other bands, so no split-off energy is given."]}, "run_times": {"this_property": ["r²SCAN single point, 2 runs (18 atoms): 10 s (60 k-points) and 23 s (196 k-points) on 4 vCPUs (Intel Xeon 6975P-C).", "r²SCAN single point with band energies, 2 runs (18 atoms, 60 k-points): 9 s (bands at 22 k-points) and 62 s (bands at 133 k-points) on 4 vCPUs (AMD EPYC).", "r²SCAN+SOC single point with band energies (18 atoms, 60 k-points, with a search for the band edges over many further k-points): 21 s on 16 vCPUs (AMD EPYC).", "Together these used 13 vCPU-minutes."]}}